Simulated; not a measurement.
{"formula": "Ni2ZnGe2", "space_group": "P-3m1", "property": "optical response and colour of a metal", "method": {"name": "r²SCAN", "program": "dft", "known_error": "In our tests on 21 metals, its reflectance near 633 nm missed the measured one by 4 percentage points in the median, but by 19 to 28 in copper, TiN and AuAl₂, and in an earlier test by 38 in VN."}, "notes": ["The spectrum is that of independent particles, without local fields or spin–orbit coupling. The free electrons' damping isn't calculated, but taken as 0.1 eV. The transitions between bands are smeared by 0.1 eV, and their lifetimes, which would smooth peaks and dips, are left out.", "A reflectance is a flat surface's at normal incidence, and the colour is that of its mirror reflection in daylight. They and ε are means over polarisations. The film is free-standing and has that mean ε, and the sunlight is AM1.5G. The sphere is far smaller than the wavelength, and a value for a range is a mean over photon energy.", "The lowest plasmon is taken as the first energy at which ε₁ rises through zero with an ε₂ under 2, or under 5 if that zero is sharp. The strongest peak of energy loss can lie far higher. Over 8 eV ε₁ often grazes zero, so the plasmon can be many eV wide, and another zero could have counted. Its energy hasn't been tested against measurement."], "structure": {"cell": {"a": 4.1, "c": 4.704}, "sites": [["Ni", "2d", "1/3", "2/3", 0.1597], ["Zn", "1a", 0, 0, 0], ["Ge", "2d", "1/3", "2/3", 0.659]], "relaxed_in": "r²SCAN", "starting_structure": "a calculated one from the Alexandria database"}, "values": {"unscreened_plasma_energy_of_free_electrons_eV": 4.81, "least_unscreened_plasma_energy_over_polarisations_eV": 4.65, "polarisation_of_plasmon_and_onset": "none, as they are those of the mean ε", "lowest_plasmon_eV": 17.16, "interband_onset_eV": null, "reflectance_percent": {"450 nm": 48, "550 nm": 55, "633 nm": 56, "650 nm": 55}, "permittivity_at_633_nm": {"ε1": 1.8, "ε2": 24}, "interband_ε2": {"0.5 eV": 21, "0.75 eV": 19, "1 eV": 22, "1.25 eV": 23, "1.5 eV": 23, "2 eV": 23, "3 eV": 11, "5 eV": 15}, "colour_CIELAB": {"L*": 79, "a*": -2, "b*": 6, "C*": 6}, "sunlight_absorbed_by_an_opaque_piece_percent": 45, "daylight_through_a_10_nm_film_percent": 21, "width_of_hyperbolic_range_eV": 0.0, "absorption_of_a_small_sphere_in_water_um2_per_um3": {"400 to 700 nm": 16, "700 to 1350 nm": 5.2}, "mean_interband_ε2_from_800_to_2500_nm": 22}, "ground_state": {"method": "r²SCAN", "program": "dft", "energy_above_hull_meV_per_atom": 26, "magnetic_order": "none"}, "notes_on_the_results": {"notes": ["The free electrons' plasma energy is 4.81 eV (4.7 across c and 5.1 along c). The mean ε₁ first rises through zero at 0.96 eV, but with an ε₂ of 24 that is too damped to count as a plasmon. The lowest zero that is sharp, or has little loss, is the plasmon at 17.16 eV.", "Up to 8 eV, the mean ε₂ of the transitions between bands has local peaks of 25 at 1.8 eV and 19 at 4.7 eV. It is already over 1 at 0.3 eV, the lowest energy that is looked at, so no onset is given. A clear window, in which it stays under 1 just above the plasmon, is looked for only where the plasmon lies under 5 eV.", "At 633 nm, depending on the polarisation, it reflects 57% across c and 53% along c, a contrast of 3 points by the unrounded values.", "Between 0.5 and 5 eV, a small sphere of it in water absorbs with its most prominent peak at 3.32 eV, where its cross-section for each volume is 30 μm² per μm³ and ε is 0.56 + 8.1i for the polarisation that absorbs most. By 5 eV that cross-section has risen further, to 36. The sphere's plasmon needs ε₁ near −3.5 and a small ε₂.", "From 0.89 eV to 1.43 eV, ε₁ is negative for one polarisation and positive for another, and that is the widest of several such stretches. But to count as hyperbolic it has to be larger in size than ε₂ in both, and no such range is 0.05 eV wide. Within that stretch it comes nearest at 0.98 eV, where ε is 3.9 + 21i across c and −5.4 + 29i along c."]}, "run_times": {"this_property": ["r²SCAN single point with independent-particle optics (5 atoms, 972 k-points, 32 empty bands): 19 min on 4 vCPUs (AMD EPYC)."]}}